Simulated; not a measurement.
{"reaction": "SH → S + H", "what": "Loss of H from sulfur monohydride as a radical, in the gas", "about": "Each species is calculated as one uncharged molecule in vacuum, in its lowest form found, whatever its form in a real solid, liquid or vapour. Molecules are chosen to fill series, and some have never been made.", "series": ["Loss of H from MH as a radical, in the gas", "Loss of X from SX as a radical, in the gas"], "method": {"program": "The DFT code, in Gaussian basis sets, with all electrons and scalar relativity (X2C).", "structures": "Shapes, conformers and spins were searched with the learned potential OrbMol-v2. The lowest few of each spin were then relaxed in PBE0-D3(BJ), which also gave the harmonic vibrations. That used x2c-TZVPPall on C and H, and the energies' basis on other atoms.", "energies": "Single points on those structures, each with a search for lower electronic states, in x2c-TZVPPall (quadruple zeta from K on) with added diffuse functions, and with no counterpoise correction. Open shells are unrestricted, and so is a singlet where that lowers it. Each species has the spin that is lowest in ωB97M-V, which is the main method. ωB97M(2) is a double hybrid.", "CCSD(T)": "On restricted Hartree–Fock orbitals, in x2c-TZVPPall, plus MP2's change on going to x2c-QZVPPall with added diffuse functions. Hf to Hg instead have cc-pwCVTZ-PP and cc-pwCVQZ-PP, with core potentials. The valence is correlated, with any shells just under it, and the rest is frozen. It isn't extrapolated to a complete basis.", "thermal_terms": "An ideal gas at 1 bar, of rigid rotors with PBE0-D3(BJ)'s unscaled harmonic vibrations. The entropy of modes under about 100 cm⁻¹ is damped by Grimme's formula. Only one conformer counts, so entropies and free energies of floppy molecules are rough. All the methods share these terms, and the spin–orbit shift.", "charges_and_bond_orders": "Intrinsic charges and spin populations come from the DFT code's own form of intrinsic atomic orbitals, and bond orders are Wiberg–Mayer indices in similar orbitals.", "spin_orbit_coupling": "Only degenerate radicals' first-order lowering is counted, from their PBE0 orbitals, or for a free atom from the DFT code's built-in PBE atom."}, "check_against_measurements": "This reaction counts as unchecked, as the check had too few cases like it. On 36 measured main-group bond enthalpies (nearly all to H, halogens or alkyls, and none of them to Ga or In), ωB97M-V is off by a mean of 10 kJ/mol (3.1%), and passes the marks that were set beforehand.", "check_of_the_search": "Of 139 random reactions that were searched again, with 2.5 times the effort and other random starts, 0 of 263 species and 2 of 32 saddles came out over 4 kJ/mol lower. The largest fall in a barrier was 41 kJ/mol (13%). The reaction enthalpies moved by a mean of 0.1 kJ/mol (0.04%). That leaves out 1 whose repeat hadn't ended.", "products_less_reactants": {"enthalpy_at_298_K_kJ_per_mol": {"ωB97M-V": 359.1, "PBE0-D3(BJ)": 351.5, "r²SCAN-D4": 359.3, "ωB97M(2)": 352.2, "CCSD(T)": 348.8}, "agreement": "The 5 values agree on its sign. They span 11 kJ/mol, or 3% of ωB97M-V's.", "its_parts_kJ_per_mol": {"ωB97M-V electronic energy": 371.9, "spin–orbit shift": -0.2, "PBE0-D3(BJ) zero-point energy": -16.2, "heating to 298 K": 3.5}, "PBE0-D3(BJ)_entropy_at_298_K_J_per_mol_K": 87, "ωB97M-V_Gibbs_energy_at_1_bar_kJ_per_mol": {"298 K": 333, "500 K": 315, "700 K": 296}, "D3(BJ)_dispersion's_part_of_PBE0's_value_kJ_per_mol": 0.8}, "the_broken_bond_in_PBE0-D3(BJ)": {"ligand": "H", "distances_Å": {"S–H": 1.345}, "bond_order": 0.98, "relaxed_force_constant_N_per_m": 421, "ligand's_intrinsic_charge_e": 0.14, "ligand's_Bader_charge_e": -0.03, "electronic_energy_to_part_the_unrelaxed_fragments_kJ_per_mol": 363, "their_relaxation_afterwards_kJ_per_mol": {"the rest": 0, "the ligand": 0}}, "ceilings_on_the_rate": {"method": "A rough ceiling, as no path was searched: the equilibrium constant, times the rate at which the two products would rejoin if every collision of hard spheres 5 Å across did so, and at most kT/h. A barrier to rejoining, a change of spin or the need to line up makes the real rate lower, perhaps by powers of ten. It's the forward rate alone, in the high-pressure limit, so a small molecule at a reactor's pressure can be far slower, and a surface far faster. The rates aren't checked against measurements, and an error of 10 kJ/mol changes one 8-fold at 300 °C. The methods share their entropies, whose error can be tenfold too, and isn't in the spread.", "200 °C": {"log10_of_the_rate_per_s": {"ωB97M-V": -24.5, "PBE0-D3(BJ)": -23.6, "r²SCAN-D4": -24.5, "ωB97M(2)": -23.7, "CCSD(T)": -23.3}, "spread_across_methods_in_powers_of_ten": 1.2, "in_ωB97M-V": {"set_by": "the products' parting", "ΔH_kJ_per_mol": 361, "log10_of_the_prefactor_of_exp(−ΔH/RT)_per_s": 15.4}}, "300 °C": {"log10_of_the_rate_per_s": {"ωB97M-V": -17.5, "PBE0-D3(BJ)": -16.8, "r²SCAN-D4": -17.5, "ωB97M(2)": -16.9, "CCSD(T)": -16.6}, "spread_across_methods_in_powers_of_ten": 1.0, "in_ωB97M-V": {"set_by": "the products' parting", "ΔH_kJ_per_mol": 362, "log10_of_the_prefactor_of_exp(−ΔH/RT)_per_s": 15.5}}, "400 °C": {"log10_of_the_rate_per_s": {"ωB97M-V": -12.6, "PBE0-D3(BJ)": -12.1, "r²SCAN-D4": -12.7, "ωB97M(2)": -12.1, "CCSD(T)": -11.8}, "spread_across_methods_in_powers_of_ten": 0.8, "in_ωB97M-V": {"set_by": "the products' parting", "ΔH_kJ_per_mol": 364, "log10_of_the_prefactor_of_exp(−ΔH/RT)_per_s": 15.6}}}, "species": [{"species": "SH", "name": "sulfur monohydride", "formula": "HS", "spin": "doublet", "⟨S²⟩_in_ωB97M-V": 0.753, "starts_relaxed": {"by the learned potential": 8, "by DFT, until clearly higher": 1}, "in_PBE0-D3(BJ)": {"bonds_to_the_centre": [{"ligand": "H", "count": 1, "distances_Å": {"S–H": 1.345}, "bond_order": 0.98, "relaxed_force_constant_N_per_m": 421, "ligand's_intrinsic_charge_e": 0.14}], "centre's_charge_e": {"intrinsic": -0.14, "Bader": 0.03}, "centre's_intrinsic_spin_population": 1.02, "dipole_moment_D": 0.78, "highest_filled_level_eV": -7.46, "orbital_gap_eV": 2.97, "zero_point_energy_kJ_per_mol": 16.2, "entropy_at_298_K_J_per_mol_K": 195, "atoms_Å": "S 0.000 0.000 0.000; H -0.105 -1.237 0.517"}}, {"species": "S", "name": "sulfur atom", "formula": "S", "spin": "triplet", "⟨S²⟩_in_ωB97M-V": 2.003, "spins_tried": ["singlet", "triplet"], "electronic_energies_of_other_low_spins_over_this_one_kJ_per_mol": {"broken-symmetry singlet (a mixture of spins, with ⟨S²⟩ = 1.01 in ωB97M-V)": {"ωB97M-V": 44.8, "PBE0-D3(BJ)": 38.7, "r²SCAN-D4": 33.2, "ωB97M(2)": 51.6}}, "in_PBE0-D3(BJ)": {"centre's_intrinsic_spin_population": 2.0, "dipole_moment_D": 0.0, "highest_filled_level_eV": -7.4, "orbital_gap_eV": 3.05, "zero_point_energy_kJ_per_mol": 0.0, "entropy_at_298_K_J_per_mol_K": 168, "atoms_Å": "S 0.000 0.000 0.000"}}, {"species": "H", "name": "hydrogen atom", "formula": "H", "smiles": "[H]", "spin": "doublet", "⟨S²⟩_in_ωB97M-V": 0.75}], "run_times": ["search over shapes, conformers and spins, with the learned potential OrbMol-v2 (2 atoms): 10 s on 4 vCPUs (AMD EPYC).", "PBE0-D3(BJ) relaxations and vibrations, in the DFT code, 3 runs (1 to 2 atoms): 4 to 16 s each on 4 vCPUs (AMD EPYC, Intel Xeon).", "single points in four functionals, with PBE0's charges and bond orders, in the DFT code, 4 runs (1 to 2 atoms): 7 to 22 s each on 4 vCPUs (AMD EPYC, Intel Xeon).", "CCSD(T) in a triple-zeta basis, and MP2 in a quadruple-zeta one, in the DFT code, 3 runs (1 to 2 atoms): 2 to 6 s each on 4 vCPUs (AMD EPYC).", "PBE0-D3(BJ) single points of the two unrelaxed fragments, in the DFT code (1 atoms): 7 s on 4 vCPUs (AMD EPYC)."]}